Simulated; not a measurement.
{"case": "Co in place of Ti at the interface of TiC(111) on 4H-SiC(0001)", "method": "The results below are calculated by density functional theory, and not measured. Each follows the name of its functional. The learned potential PET-MAD relaxed 34 starting structures. From its lowest, r²SCAN in our DFT code (PAW, 500 eV, Gaussian smearing of 0.1 eV) relaxed 2 to 0.02 eV/Å on a shifted 4×4 k-mesh, and gave the listed sites' values on 8×8. The slab has a dipole correction. Its two ends are held, at the distance that PET-MAD's relaxation or else the clean cell gave, unless r²SCAN's stress across it was over 0.3 GPa and so reset that. HSE06, also in our DFT code, ran on the whole cell at r²SCAN's structures. Its value is its difference from r²SCAN on 5×5, added to r²SCAN's. Taking that on 4×4 instead moves the energies and shifts that are given by up to 0.01 eV. For 2 of HSE06's sites our DFT code warned that a state with a gap or unpaired electrons might lie lower, which wasn't pursued. Band edges are the bulk crystal's in the same functional, placed in the cell by the potential at its atoms. For the lower density, only each region's lowest site, and any undistorted rival of a distorted one, were relaxed again by r²SCAN in a wider cell, with spin where they had it and values on 3×3. The meshes leave a change of under about 0.03 eV between the densities unresolved. A site has spin only where a moment is given. Nothing has spin–orbit coupling.", "check_against_measurements": "Too few measurements were found to check this method on compounds: r²SCAN missed 5 measured shifts of the barrier, all but one by hydrogen at an unknown density, by 0.06 eV (root mean square), against 0.14 eV for guessing no change. At contacts on Si and Ge the same method failed its checks of both segregation energies and shifts. No measurement tested a segregation or partition energy at a contact on a compound, which site is lowest, the barriers themselves, or any value in HSE06 or at the lower density.", "numerical_checks": "In 24 cases at contacts, r²SCAN single points in VASP came within 0.08 eV of our DFT code's for one segregation energy each and any shift, and a finer k-mesh moved those by up to 0.04 eV. A longer search found no lower site for that energy but for a form of Se in Si that only a dense sheet can take. A slab thinner by a fifth moved four dopants' energies at one contact by up to 0.07 eV from the semiconductor's interior and 0.13 eV from the metal's.", "limits": "This is one ordered interface at 0 K, with one dopant atom in each cell. It has no steps, dislocations, vacancies, clusters or second phases, which can dominate a real sample, and nothing tests whether so much of the dopant would dissolve.", "interface": "Calculated figures here are r²SCAN's, unless another method is named. TiC (rock salt, space group Fm-3m, with a = 4.33 Å before straining) is laid with its (111) face on 4H-SiC(0001), and its [−1 0 1] direction along the semiconductor's [1 1 −2 0]. The semiconductor has r²SCAN's own lattice, and the contact is strained to fit it, by +0.6% both along that direction and across it. That leaves it under a mean tension of 2.2 GPa, which a relaxed film lacks. That stress lowers a dopant's energy inside the contact by about 0.07 eV for each 5 Å³ that it adds, and does the opposite for one that shrinks the crystal. This orientation was picked because it fits a small cell, and needn't be the one in which a real film grows. The 4H-SiC ends in a plane of 4 Si. The next plane has 4 Ti, and the one over it 4 C. The bonds from the semiconductor to the contact, up to 1.2 times the sum of the covalent radii, are 12 Si–Ti of 2.71 Å and 4 C–Ti of 2.68 Å. The slab has 23 Å of the semiconductor under 16 Å of the contact. The contact's far face is held on the strained crystal's sites, and is bare. Hydrogen closes every bond of the semiconductor's far face. A thick or doped crystal would screen the semiconductor's polarisation, but this slab doesn't, so an electron's energy falls by 0.025 eV for each Å of depth. The learned potential PET-MAD searched over where the contact begins and how the two lie, and r²SCAN relaxed 3 of its lowest structures. The lowest of those was taken, with chemical potentials in the middle of their range. Short anneals with that potential then found no lower arrangement of the same atoms. The search may have missed a lower structure, and kept only abrupt ones, so any mixing or further reaction of the two crystals is left out. The structure wasn't compared with a measured one.", "definitions": "The segregation energy is that of the cell with Co on the lowest site found at the interface, less that with it on the lowest found in one side's interior, both in place of Ti. It is negative where the dopant prefers the interface, which reaches from about 2.6 Å under the boundary to 4.1 Å over it. The boundary is the height at which 4H-SiC, below, meets TiC. The energies in sites count from that lowest site at the interface. Every cell is neutral and has one dopant, so in an interior too the dopants form a sheet. Its carriers can pass to the other side, 1 to 2 nm away, so that reference isn't a bulk crystal's at a set Fermi level. The shift is the doped cell's barrier for electrons less the clean cell's, from the electrostatic potential at the deep atoms of each side, so that it includes any band bending in the first 1 to 2 nm. The barrier for holes changes by as much the other way. A barrier lies between the Fermi level and a band edge of bulk 4H-SiC, and is negative where the Fermi level is in that band. Co was also tried in place of Si, with DFT only where the potential put that near the lowest. Sites that replace different atoms are compared at the chemical potentials that the crystals SiC and TiC set. It wasn't tried in place of C or as an interstitial, where it may lie lower.", "warnings": ["Some of these results are doubtful; see the notes after them."], "dopant_density_in_1e14_per_cm2": 3.05, "segregation_energy_eV": {"from the interior of TiC": {"r2SCAN": -1.89, "HSE06": -1.82}}, "electron_barrier_shift_eV": {"r2SCAN": -0.26, "HSE06": -0.33}, "lowest_site_at_the_interface": {"relaxed_in": "r2SCAN", "place": "the first atomic layer of TiC", "sort": "in place of Ti", "height_over_the_boundary_A": 1.2, "neighbours": "3 C at 1.99 Å, 3 Si at 2.77 to 2.78 Å and 9 Ti at 2.84 to 3.09 Å", "replaces_atom": 61}, "barriers_eV": {"r2SCAN": {"clean": {"for electrons": 1.07, "for holes": 1.53}, "doped": {"for electrons": 0.81, "for holes": 1.79}}, "HSE06": {"clean": {"for electrons": 1.27, "for holes": 1.87}, "doped": {"for electrons": 0.94, "for holes": 2.2}}}, "at_a_lower_density_in_r2SCAN": {"dopant_density_in_1e14_per_cm2": 0.76, "segregation_energy_eV": {"from the interior of TiC": -2.25}, "electron_barrier_shift_eV": -0.04, "neighbours_at_the_interface": "3 C at 1.99 to 2.00 Å, 3 Si at 2.79 Å and 9 Ti at 2.86 to 3.05 Å"}, "sites": [{"relaxed_in": "r2SCAN", "place": "the first atomic layer of TiC", "sort": "in place of Ti", "height_over_the_boundary_A": 1.2, "neighbours": "3 C at 1.99 Å, 3 Si at 2.77 to 2.78 Å and 9 Ti at 2.84 to 3.09 Å", "replaces_atom": 61, "counts_as_the_interface": true, "energy_eV": {"r2SCAN": 0.0, "HSE06": 0.0}, "electron_barrier_shift_eV": {"r2SCAN": -0.26, "HSE06": -0.33}}, {"relaxed_in": "r2SCAN", "place": "the interior of TiC", "sort": "in place of Ti", "height_over_the_boundary_A": 8.4, "neighbours": "6 C at 2.12 to 2.15 Å and 12 Ti at 2.99 to 3.08 Å", "replaces_atom": 106, "counts_as_the_interface": false, "energy_eV": {"r2SCAN": 1.89, "HSE06": 1.82}}], "change_in_an_electrons_potential_energy": {"about": "In r²SCAN, with the dopant on that lowest site: the median over the other atoms in slices of 4 Å, against the deep atoms of 4H-SiC.", "height_over_the_boundary_A": [-24, -22, -18, -14, -10, -6, -2, 2, 6, 10, 14, 17], "eV": [0.0, 0.0, 0.0, 0.0, 0.0, 0.01, -0.11, 0.05, 0.17, 0.25, 0.28, 0.29]}, "structures": {"about": "Cartesian positions in Å, both relaxed in r²SCAN. The doped one has the lowest site at the interface, and began from PET-MAD's relaxed structure. Atoms count from 1.", "cell": [[6.1552, 0.0, 0.0], [-3.0776, 5.3306, 0.0], [0.0, 0.0, 55.4776]], "boundary_z": 31.88, "held_atoms": [1, 2, 9, 10, 17, 18, 25, 26, 33, 34, 35, 36, 118, 119, 125, 126, 132, 133, 139, 140], "clean": ["C -0.002 3.590 7.600", "Si 1.537 4.479 8.190", "C 1.535 4.480 10.076", "Si -0.004 0.038 10.712", "C -0.007 0.039 12.604", "Si 1.532 4.482 13.233", "C 1.530 4.483 15.118", "Si -0.009 3.595 15.754", "C 1.537 0.925 7.600", "Si 3.076 1.813 8.190", "C 3.074 1.815 10.076", "Si -1.543 2.703 10.712", "C -1.545 2.705 12.604", "Si 3.071 1.816 13.233", "C 3.069 1.817 15.118", "Si 1.530 0.929 15.754", "C 3.076 3.590 7.600", "Si -1.540 4.479 8.190", "C -1.543 4.480 10.076", "Si 3.073 0.038 10.712", "C 3.071 0.039 12.604", "Si -1.546 4.482 13.233", "C -1.548 4.483 15.118", "Si 3.068 3.595 15.754", "C 4.615 0.925 7.600", "Si -0.002 1.813 8.190", "C -0.004 1.815 10.076", "Si 1.535 2.703 10.712", "C 1.532 2.704 12.604", "Si -0.007 1.816 13.233", "C -0.009 1.817 15.118", "Si 4.607 0.929 15.754", "H -0.002 3.590 6.500", "H 1.537 0.925 6.500", "H 3.076 3.590 6.500", "H 4.615 0.925 6.500", "C -0.011 3.596 17.646", "Si 1.527 4.484 18.274", "C 1.525 4.486 20.159", "Si -0.014 0.044 20.794", "C -0.017 0.045 22.686", "Si 1.522 4.487 23.314", "C 1.520 4.489 25.199", "Si -0.019 3.600 25.834", "C -0.022 3.602 27.727", "Si 1.516 4.491 28.352", "C 1.513 4.492 30.229", "Si -0.026 0.050 30.871", "C 4.605 0.930 17.646", "Si -0.012 1.819 18.274", "C -0.014 1.820 20.159", "Si 1.524 2.709 20.794", "C 1.522 2.710 22.686", "Si -0.017 1.822 23.314", "C -0.019 1.823 25.199", "Si 4.597 0.935 25.834", "C 4.594 0.937 27.727", "Si -0.022 1.825 28.352", "C -0.026 1.827 30.229", "Si 1.513 2.716 30.870", "Ti 1.511 4.494 32.909", "C 3.049 3.606 34.034", "Ti 3.048 0.053 35.343", "C 1.510 4.494 36.546", "Ti 1.509 0.941 37.797", "Ti -0.028 1.828 32.909", "C 1.510 0.940 34.034", "Ti -1.568 2.718 35.343", "C -0.029 1.829 36.546", "Ti 3.048 3.606 37.797", "C 3.066 3.596 17.646", "Si -1.551 4.484 18.274", "C -1.553 4.486 20.159", "Si 3.063 0.044 20.794", "C 3.061 0.045 22.686", "Si -1.556 4.487 23.314", "C -1.558 4.489 25.199", "Si 3.058 3.600 25.834", "C 3.056 3.602 27.727", "Si -1.561 4.491 28.352", "C -1.564 4.492 30.229", "Si 3.052 0.051 30.871", "C 1.527 0.930 17.646", "Si 3.066 1.819 18.274", "C 3.064 1.820 20.159", "Si -1.553 2.709 20.794", "C -1.556 2.710 22.686", "Si 3.061 1.822 23.314", "C 3.058 1.823 25.199", "Si 1.519 0.935 25.834", "C 1.517 0.937 27.727", "Si 3.055 1.825 28.352", "C 3.052 1.827 30.229", "Si -1.565 2.716 30.870", "Ti -1.567 4.494 32.909", "C -0.029 3.606 34.034", "Ti -0.030 0.053 35.343", "C -1.568 4.494 36.546", "Ti 4.587 0.941 37.797", "Ti 3.050 1.828 32.909", "C 4.588 0.940 34.034", "Ti 1.509 2.718 35.343", "C 3.049 1.829 36.546", "Ti -0.030 3.606 37.797", "C 1.513 2.716 39.039", "Ti -1.564 4.492 40.267", "C 3.052 0.050 39.039", "Ti -0.025 1.827 40.267", "C -1.565 2.716 39.039", "Ti 1.514 4.492 40.267", "C -0.026 0.051 39.038", "Ti 3.053 1.827 40.267", "C -0.021 3.601 41.528", "Ti -0.016 0.044 42.747", "C -1.553 4.486 44.020", "Ti 4.611 0.927 45.234", "C -0.009 0.040 46.515", "Ti 3.076 1.813 47.732", "C 4.615 0.924 48.978", "C 1.518 0.936 41.528", "Ti -1.554 2.710 42.747", "C -0.014 1.820 44.020", "Ti 3.073 3.592 45.234", "C -1.547 2.706 46.515", "Ti 1.538 4.478 47.732", "C 3.077 3.590 48.978", "C 3.057 3.601 41.528", "Ti 3.062 0.044 42.747", "C 1.525 4.486 44.020", "Ti 1.534 0.927 45.234", "C 3.069 0.040 46.515", "Ti -0.001 1.813 47.732", "C 1.538 0.924 48.978", "C 4.596 0.936 41.528", "Ti 1.523 2.710 42.747", "C 3.064 1.820 44.020", "Ti -0.005 3.592 45.234", "C 1.530 2.706 46.515", "Ti -1.540 4.478 47.732", "C -0.001 3.590 48.978"], "doped": ["C -0.002 3.590 7.646", "Si 1.537 4.479 8.236", "C 1.535 4.480 10.121", "Si -0.004 0.038 10.756", "C -0.005 0.039 12.647", "Si 1.533 4.481 13.275", "C 1.532 4.482 15.160", "Si -0.007 3.594 15.794", "C 1.537 0.925 7.646", "Si 3.076 1.813 8.236", "C 3.074 1.814 10.121", "Si -1.542 2.703 10.756", "C -1.544 2.704 12.647", "Si 3.072 1.816 13.275", "C 3.071 1.817 15.160", "Si 1.532 0.928 15.794", "C 3.076 3.590 7.646", "Si -1.540 4.479 8.236", "C -1.542 4.480 10.121", "Si 3.074 0.038 10.756", "C 3.072 0.039 12.647", "Si -1.544 4.481 13.275", "C -1.546 4.482 15.160", "Si 3.070 3.594 15.794", "C 4.615 0.925 7.646", "Si -0.002 1.813 8.236", "C -0.003 1.814 10.121", "Si 1.535 2.703 10.756", "C 1.534 2.704 12.647", "Si -0.005 1.816 13.275", "C -0.007 1.817 15.160", "Si 4.609 0.928 15.794", "H -0.002 3.590 6.546", "H 1.537 0.925 6.546", "H 3.076 3.590 6.546", "H 4.615 0.925 6.546", "C -0.009 3.594 17.685", "Si 1.530 4.483 18.313", "C 1.528 4.484 20.197", "Si -0.011 0.042 20.832", "C -0.013 0.043 22.723", "Si 1.526 4.485 23.353", "C 1.524 4.486 25.241", "Si -0.021 3.595 25.867", "C -0.026 3.594 27.756", "Si 1.521 4.488 28.332", "C 1.520 4.489 30.162", "Si -0.074 0.016 30.923", "C 4.608 0.929 17.685", "Si -0.009 1.818 18.313", "C -0.011 1.819 20.198", "Si 1.528 2.708 20.832", "C 1.526 2.709 22.723", "Si -0.012 1.819 23.350", "C -0.013 1.820 25.233", "Si 4.601 0.940 25.867", "C 4.599 0.945 27.756", "Si -0.018 1.823 28.404", "C -0.016 1.822 30.300", "Si 1.518 2.775 30.923", "Co 1.512 4.493 33.106", "C 3.047 3.607 34.004", "Ti 3.057 0.047 35.330", "C 1.514 4.492 36.525", "Ti 1.513 0.939 37.786", "Ti -0.009 1.818 32.904", "C 1.514 0.938 34.040", "Ti -1.566 2.716 35.305", "C -0.026 1.827 36.535", "Ti 3.052 3.604 37.791", "C 3.069 3.594 17.685", "Si -1.548 4.483 18.313", "C -1.550 4.484 20.198", "Si 3.067 0.042 20.832", "C 3.065 0.043 22.723", "Si -1.552 4.487 23.350", "C -1.554 4.489 25.233", "Si 3.069 3.595 25.868", "C 3.070 3.594 27.757", "Si -1.556 4.488 28.405", "C -1.558 4.495 30.302", "Si 3.113 0.015 30.925", "C 1.530 0.929 17.686", "Si 3.069 1.818 18.313", "C 3.067 1.819 20.198", "Si -1.550 2.707 20.833", "C -1.552 2.708 22.724", "Si 3.063 1.819 23.350", "C 3.061 1.820 25.233", "Si 1.524 0.933 25.877", "C 1.522 0.934 27.777", "Si 3.060 1.822 28.405", "C 3.053 1.821 30.302", "Si -1.559 2.713 30.890", "Ti -1.564 4.511 32.904", "C -0.021 3.606 34.006", "Ti -0.036 0.047 35.330", "C -1.565 4.493 36.535", "Ti 4.589 0.942 37.793", "Ti 3.037 1.817 32.904", "C 4.592 0.933 34.006", "Ti 1.511 2.726 35.330", "C 3.052 1.827 36.535", "Ti -0.030 3.604 37.793", "C 1.515 2.716 39.031", "Ti -1.562 4.491 40.268", "C 3.056 0.048 39.030", "Ti -0.022 1.825 40.266", "C -1.561 2.714 39.028", "Ti 1.517 4.490 40.266", "C -0.025 0.048 39.031", "Ti 3.055 1.826 40.268", "C -0.019 3.600 41.523", "Ti -0.014 0.044 42.749", "C -1.552 4.484 44.017", "Ti 4.611 0.926 45.236", "C -0.008 0.041 46.514", "Ti 3.076 1.813 47.732", "C 4.615 0.925 48.978", "C 1.521 0.934 41.523", "Ti -1.552 2.708 42.749", "C -0.013 1.820 44.015", "Ti 3.072 3.592 45.234", "C -1.547 2.705 46.516", "Ti 1.538 4.478 47.732", "C 3.077 3.590 48.978", "C 3.059 3.600 41.521", "Ti 3.063 0.044 42.747", "C 1.527 4.485 44.018", "Ti 1.534 0.926 45.237", "C 3.069 0.041 46.511", "Ti -0.001 1.813 47.732", "C 1.538 0.925 48.978", "C 4.598 0.934 41.523", "Ti 1.524 2.708 42.749", "C 3.065 1.820 44.017", "Ti -0.004 3.593 45.236", "C 1.530 2.705 46.514", "Ti -1.540 4.478 47.732", "C -0.001 3.590 48.978"]}, "notes_on_the_results": {"warnings": ["The clean cell has a built-in field, so its band edges are followed to the boundary, and in r²SCAN its barriers change by 0.02 eV for each Å by which that is placed differently.", "In r²SCAN the segregation energy from TiC changes by −0.36 eV at the lower density, so the main value isn't a lone dopant's."]}, "run_times": ["r²SCAN relaxation in our DFT code, 6 runs (140 atoms): 132 to 1,305 s each on 16 vCPUs (AMD EPYC).", "search of the dopant's sites with the learned potential PET-MAD (140 atoms): 180 s on 16 vCPUs (AMD EPYC).", "r²SCAN single point in our DFT code, 9 runs (140 atoms): 94 to 460 s each on 16 vCPUs (AMD EPYC).", "HSE06 single point in our DFT code, 5 runs (140 atoms): 254 to 425 s each on 32 vCPUs (AMD EPYC).", "run in our DFT code that needed a larger machine (140 atoms): 679 s on 32 vCPUs (AMD EPYC).", "HSE06 single point in our DFT code (140 atoms): 558 s on 60 vCPUs (Intel Xeon).", "r²SCAN relaxation in our DFT code, 3 runs (560 atoms): 192 to 619 s each on 32 vCPUs (AMD EPYC).", "r²SCAN single point in our DFT code, 3 runs (560 atoms): 202 to 888 s each on 32 vCPUs (AMD EPYC).", "r²SCAN band edges of a bulk crystal in our DFT code, 2 runs (8 atoms): 7 s each on 16 vCPUs (AMD EPYC).", "HSE06 band edges of a bulk crystal in our DFT code (8 atoms): 13 s on 16 vCPUs (AMD EPYC)."]}